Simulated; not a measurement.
{"series": "Si on In's site in different crystals", "what_changes": "the host, in order of its band gap", "about": "These values are gathered from the members' own records, and the series may have further members that aren't given here. A pair of members is compared in the methods that have both. The methods disagree on it if two put it in opposite orders, each by more than any stated margin, and it's otherwise too close to tell if one is within that margin. Signs are counted likewise. A percentage is null where the mean size is within the margin. Agreement between methods doesn't show that they're right.", "quantities": [{"quantity": "the donor level, at which it stops being positive, in eV below the conduction-band bottom", "methods_and_checks": ["Each member is one guest atom in a supercell at one k-point, corrected for the cell's size, and usually by a larger cell in r²SCAN, which in narrow gaps has four. With VASP its structures were searched for in PBEsol and relaxed in r²SCAN, with rVV10 where that is named. The hybrids HSE06 and DD-RSH-CAM, in our DFT code, start mainly from those and from each other's, and r²SCAN's levels are set against HSE06's band edges, so the three aren't independent. Spin–orbit coupling is left out. Where an element has several sites, members may be on different ones. A value that isn't settled is left out, and the members' own records have further doubts. On 104 measured levels r²SCAN was 14% of the gap off on average, which passed our mark. It missed on 3d metals on a site and in Ge. On 105 measured levels HSE06 was 13% of the gap off on average, which passed our mark. It missed on 3d metals on a site, on interstitials and in Ge. On 98 measured levels DD-RSH-CAM was 16% of the gap off on average, which passed our mark. It missed on 3d metals on a site, on interstitials, in Ge, on single acceptors, on interstitial hydrogen and on 3d metals. The tests of the method as it's run here weren't blind: the calculation, and our rules for which values count, were refined after results on those cases had been seen, though nothing was fitted to them. In earlier blind tests against measurement, all three passed our mark on hydrogen and missed it on single donors, and r²SCAN passed it on 3d metals and missed it on single acceptors. A level in the gap is never negative, so the tally of signs says nothing here."], "members": [{"member": "InN (P6_3mc)", "note": "A hydrogen-like model gives it in each method.", "r²SCAN": 0.01, "HSE06": 0.0, "DD-RSH-CAM": 0.0}, {"member": "InSb (F-43m)", "note": "A hydrogen-like model gives it in each method.", "r²SCAN+rVV10": 0.0, "HSE06": 0.0, "DD-RSH-CAM": 0.0}, {"member": "InAs (F-43m)", "note": "A hydrogen-like model gives it in each method.", "r²SCAN+rVV10": 0.0, "HSE06": 0.0, "DD-RSH-CAM": 0.0}, {"member": "In3AlAs4 (P-43m)", "note": "A hydrogen-like model gives it in each method.", "r²SCAN+rVV10": 0.0, "HSE06": 0.0, "DD-RSH-CAM": 0.0}, {"member": "InP (F-43m)", "note": "A hydrogen-like model gives it in each method.", "r²SCAN+rVV10": 0.01, "HSE06": 0.0, "DD-RSH-CAM": 0.0}, {"member": "In2O3 (Ia-3)", "note": "A hydrogen-like model gives it in each method.", "r²SCAN": 0.03, "HSE06": 0.03, "DD-RSH-CAM": 0.03}, {"member": "ZnInGaO4 (R3m)", "note": "A hydrogen-like model gives it in each method.", "r²SCAN": 0.03, "HSE06": 0.03, "DD-RSH-CAM": 0.03}, {"member": "InAl3As4 (P-43m)", "note": "It is (+1/−1) in each method.", "r²SCAN": 0.1, "HSE06": 0.11, "DD-RSH-CAM": 0.15}, {"member": "InAlP2 (P-4m2)", "note": "A hydrogen-like model gives it in r²SCAN. A spread carrier makes it less sure in HSE06. It isn't settled in DD-RSH-CAM.", "r²SCAN": 0.05, "HSE06": 0.09}, {"member": "InAl3P4 (P-43m)", "note": "A hydrogen-like model gives it in r²SCAN and HSE06. It isn't settled in DD-RSH-CAM.", "r²SCAN": 0.08, "HSE06": 0.08}, {"member": "InAl7N8 (Cm)", "note": "A hydrogen-like model gives it in each method.", "r²SCAN": 0.05, "HSE06": 0.05, "DD-RSH-CAM": 0.05}], "agreement": {"margin": 0.05, "all methods": {"on_each_member's_sign": {"agree": 2, "disagree": 0, "too_close_to_tell": 9}, "on_each_pair's_order": {"agree": 8, "disagree": 0, "too_close_to_tell": 39}}, "DD-RSH-CAM against HSE06": {"on_each_member's_sign": {"agree": 1, "disagree": 0, "too_close_to_tell": 8}, "on_each_pair's_order": {"agree": 8, "disagree": 0, "too_close_to_tell": 28}, "mean_difference": 0.00444, "mean_absolute_difference_as_percent_of_the_mean_size": null, "mean_absolute_difference_in_changes_between_members_as_percent_of_their_mean_size": null}, "r²SCAN against HSE06": {"on_each_member's_sign": {"agree": 2, "disagree": 0, "too_close_to_tell": 5}, "on_each_pair's_order": {"agree": 4, "disagree": 0, "too_close_to_tell": 17}, "mean_difference": -0.00571, "mean_absolute_difference_as_percent_of_the_mean_size": 15.4, "mean_absolute_difference_in_changes_between_members_as_percent_of_their_mean_size": null}, "r²SCAN+rVV10 against HSE06": {"on_each_member's_sign": {"agree": 0, "disagree": 0, "too_close_to_tell": 4}, "on_each_pair's_order": {"agree": 0, "disagree": 0, "too_close_to_tell": 6}, "mean_difference": 0.0025, "mean_absolute_difference_as_percent_of_the_mean_size": null, "mean_absolute_difference_in_changes_between_members_as_percent_of_their_mean_size": null}}}, {"quantity": "formation energy from the elements at 0 K, with the Fermi level in mid-gap, in eV", "methods_and_checks": ["The guest comes from its element at 0 K, and any atom that it replaces returns to its own, so no compound limits their chemical potentials. The Fermi level is in the middle of HSE06's gap, and each method has its own lowest charge there. The elements have r²SCAN's structures and magnetic orders in each method, but for weak moments and moves worth under 0.05 eV, and any change that r²SCAN found in a larger supercell is added in each. Unless it's noted otherwise, the r²SCAN and rev-vdW-DF2 values are VASP's, shifted by our DFT code's difference from it on single points in r²SCAN. The HSE06 value comes from the same code and supercells as its levels, with no dispersion forces. The rev-vdW-DF2 value comes from single points in VASP on r²SCAN's structures and spins, at each charge within 0.5 eV of the lowest in r²SCAN. HSE06's and rev-vdW-DF2's formation energies haven't been checked against measurements."], "members": [{"member": "InN (P6_3mc)", "r²SCAN": -3.41, "HSE06": -3.42, "rev-vdW-DF2": -3.61}, {"member": "InSb (F-43m)", "r²SCAN+rVV10": 1.01, "HSE06": 1.0, "rev-vdW-DF2": 0.66}, {"member": "InAs (F-43m)", "r²SCAN+rVV10": 0.58, "HSE06": 0.47, "rev-vdW-DF2": 0.18}, {"member": "In3AlAs4 (P-43m)", "r²SCAN+rVV10": 0.68, "HSE06": 0.57, "rev-vdW-DF2": 0.29}, {"member": "InP (F-43m)", "r²SCAN+rVV10": 0.49, "HSE06": 0.42, "rev-vdW-DF2": 0.16}, {"member": "In2O3 (Ia-3)", "r²SCAN": -2.95, "HSE06": -3.11, "rev-vdW-DF2": -3.43}, {"member": "ZnInGaO4 (R3m)", "r²SCAN": -2.47, "HSE06": -2.75, "rev-vdW-DF2": -3.02}, {"member": "InAl3As4 (P-43m)", "r²SCAN": 0.87, "HSE06": 0.78, "rev-vdW-DF2": 0.51}, {"member": "InAlP2 (P-4m2)", "r²SCAN": 0.62, "HSE06": 0.56, "rev-vdW-DF2": 0.32}, {"member": "InAl3P4 (P-43m)", "r²SCAN": 0.33, "HSE06": 0.28, "rev-vdW-DF2": 0.05}, {"member": "InAl7N8 (Cm)", "r²SCAN": -3.63, "HSE06": -3.68, "rev-vdW-DF2": -3.77}], "agreement": {"margin": 0.1, "all methods": {"on_each_member's_sign": {"agree": 10, "disagree": 0, "too_close_to_tell": 1}, "on_each_pair's_order": {"agree": 51, "disagree": 0, "too_close_to_tell": 4}}, "rev-vdW-DF2 against HSE06": {"on_each_member's_sign": {"agree": 10, "disagree": 0, "too_close_to_tell": 1}, "on_each_pair's_order": {"agree": 51, "disagree": 0, "too_close_to_tell": 4}, "mean_difference": -0.253, "mean_absolute_difference_as_percent_of_the_mean_size": 16.3, "mean_absolute_difference_in_changes_between_members_as_percent_of_their_mean_size": 3.5}, "r²SCAN against HSE06": {"on_each_member's_sign": {"agree": 7, "disagree": 0}, "on_each_pair's_order": {"agree": 21, "disagree": 0}, "mean_difference": 0.1, "mean_absolute_difference_as_percent_of_the_mean_size": 4.8, "mean_absolute_difference_in_changes_between_members_as_percent_of_their_mean_size": 4.3}, "r²SCAN+rVV10 against HSE06": {"on_each_member's_sign": {"agree": 4, "disagree": 0}, "on_each_pair's_order": {"agree": 4, "disagree": 0, "too_close_to_tell": 2}, "mean_difference": 0.075, "mean_absolute_difference_as_percent_of_the_mean_size": 12.2, "mean_absolute_difference_in_changes_between_members_as_percent_of_their_mean_size": 18.5}}}]}